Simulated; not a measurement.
{"formula": "Mg3Ni6Si5", "space_group": "Pmmn", "property": "optical response and colour of a metal", "method": {"name": "r²SCAN", "program": "dft", "known_error": "In our tests on 21 metals, its reflectance near 633 nm missed the measured one by 4 percentage points in the median, but by 19 to 28 in copper, TiN and AuAl₂, and in an earlier test by 38 in VN."}, "notes": ["The spectrum is that of independent particles, without local fields or spin–orbit coupling. The free electrons' damping isn't calculated, but taken as 0.1 eV. The transitions between bands are smeared by 0.1 eV, and their lifetimes, which would smooth peaks and dips, are left out.", "A reflectance is a flat surface's at normal incidence, and the colour is that of its mirror reflection in daylight. They and ε are means over polarisations. The film is free-standing and has that mean ε, and the sunlight is AM1.5G. The sphere is far smaller than the wavelength, and a value for a range is a mean over photon energy.", "The lowest plasmon is taken as the first energy at which ε₁ rises through zero with an ε₂ under 2, or under 5 if that zero is sharp. The strongest peak of energy loss can lie far higher. Over 8 eV ε₁ often grazes zero, so the plasmon can be many eV wide, and another zero could have counted. Its energy hasn't been tested against measurement."], "values": {"unscreened_plasma_energy_of_free_electrons_eV": 3.67, "least_unscreened_plasma_energy_over_polarisations_eV": 2.85, "polarisation_of_plasmon_and_onset": "along a", "lowest_plasmon_eV": 18.45, "interband_onset_eV": null, "reflectance_percent": {"450 nm": 47, "550 nm": 49, "633 nm": 51, "650 nm": 53}, "permittivity_at_633_nm": {"ε1": -2.4, "ε2": 15}, "interband_ε2": {"0.5 eV": 106, "0.75 eV": 45, "1 eV": 33, "1.25 eV": 22, "1.5 eV": 16, "2 eV": 14, "3 eV": 12, "5 eV": 7.5}, "plasmonic_quality_−ε1/ε2_at_633_nm": 0.17, "colour_CIELAB": {"L*": 76, "a*": 1, "b*": 2, "C*": 2}, "sunlight_absorbed_by_an_opaque_piece_percent": 39, "daylight_through_a_10_nm_film_percent": 31, "width_of_hyperbolic_range_eV": 0.0, "absorption_of_a_small_sphere_in_water_um2_per_um3": {"400 to 700 nm": 18, "700 to 1350 nm": 6.3}, "mean_interband_ε2_from_800_to_2500_nm": 38}, "structure": {"origin_choice": 2, "cell": {"a": 3.839, "b": 11.654, "c": 8.116}, "sites": [["Mg", "2a", 0.25, 0.25, 0.2344], ["Mg", "4e", 0.25, 0.5589, 0.2418], ["Ni", "2b", 0.25, 0.75, 0.0263], ["Ni", "2b", 0.25, 0.75, 0.4099], ["Ni", "4e", 0.25, 0.0895, 0.9899], ["Ni", "4e", 0.25, 0.5614, 0.5772], ["Si", "2a", 0.25, 0.25, 0.8068], ["Si", "4e", 0.25, 0.1342, 0.5327], ["Si", "4e", 0.25, 0.5895, 0.8585]], "relaxed_in": "r²SCAN", "starting_structure": "a calculated one from the Alexandria database"}, "ground_state": {"method": "r²SCAN", "program": "dft", "energy_above_hull_meV_per_atom": 47, "magnetic_order": "none"}, "notes_on_the_results": {"notes": ["The free electrons' plasma energy is 3.67 eV (4.8 along a, 3.1 along b and 2.8 along c). The plasmon is given for light polarised along a, where the crystal conducts best. That polarisation's ε₁ first rises through zero at 2.09 eV, but with an ε₂ of 12 that is too damped to count as a plasmon. The lowest zero that is sharp, or has little loss, is the plasmon at 18.45 eV.", "For light polarised along a, the ε₂ of the transitions between bands is already over 1 at 0.3 eV, the lowest energy that is looked at, so no onset is given. A clear window, in which it stays under 1 just above the plasmon, is looked for only where the plasmon lies under 5 eV.", "At 633 nm, by axis, ε is −1.5 + 12i along a, −1.1 + 14i along b and −4.8 + 18i along c. Depending on the polarisation, it reflects 48% along a, 49% along b and 58% along c, a contrast of 10 points.", "The absorption of a small sphere of it in water has no strong, clear peak between 0.5 and 5 eV, but rises to 67 μm² per μm³ by 5 eV. The sphere's plasmon needs ε₁ near −3.5 and a small ε₂.", "From 2.05 eV to 3.72 eV, ε₁ is negative for one polarisation and positive for another. But to count as hyperbolic it has to be larger in size than ε₂ in both, and no such range is 0.05 eV wide. Within that stretch it comes nearest at 2.52 eV, where ε is 1.0 + 13i along a, 3.0 + 14i along b and −4.2 + 13i along c."]}, "run_times": {"this_property": ["r²SCAN single point with independent-particle optics (28 atoms, 162 k-points, 338 bands, k·p interpolation between the k-points): 4.3 min on 16 vCPUs (Intel Xeon)."]}}